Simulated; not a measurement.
{"series": "Adatoms at an A step (with a square microfacet) of Co(0001)", "what_changes": "the adatom", "about": "These values are gathered from the members' own records, and the series may have further members that aren't given here. A pair of members is compared in the methods that have both. The methods disagree on it if two put it in opposite orders, each by more than any stated margin, and it's otherwise too close to tell if one is within that margin. Signs are counted likewise. A percentage is null where the mean size is within the margin. Agreement between methods doesn't show that they're right.", "quantities": [{"quantity": "barrier for hopping along the step's foot, in eV", "methods_and_checks": ["Plane-wave PAW in the DFT code. Sites and paths were searched on a learned potential that was corrected to each member's first method, and were converged in every semilocal one, while any hybrid's values are single points. The steps lie only four to six rows apart, and wider terraces weren't tried. That, the slab's thinness and its k-mesh can each move a small value by a large part of itself. A barrier for hopping is the highest saddle on the lowest route that was found from the adatom's lowest site to a copy of it, less that site's energy. Against 5 measured barriers along steps, r²SCAN+rVV10's median error is 35% (0.27 eV), and against 10 measured Ehrlich–Schwoebel barriers it is 0.15 eV (120% of their mean size), with 0.68 eV the worst. PBEsol's are 39% and 136%, and RPBE's 30% and 98%. Always guessing the median measured value would err by 18% and 0.05 eV (44%), so both miss our marks. It was noticed afterwards that one measured descent probably counts from a trap at the step's brink. Counted so, r²SCAN+rVV10's median error falls to 0.10 eV (85%), which still misses. Real steps have kinks, at which descent can be easier."], "members": [{"member": "Mg", "note": "Its own record lists a doubt.", "RPBE": 0.122, "r²SCAN+rVV10": 0.05}, {"member": "Al", "RPBE": 0.312, "r²SCAN+rVV10": 0.226}, {"member": "Ti", "RPBE": 0.22, "r²SCAN+rVV10": 0.113}, {"member": "Cr", "note": "Its own record lists a doubt.", "RPBE": 0.272, "r²SCAN+rVV10": 0.201}, {"member": "Fe", "RPBE": 0.265, "r²SCAN+rVV10": 0.145}, {"member": "Co", "RPBE": 0.4, "r²SCAN+rVV10": 0.216}, {"member": "Ni", "RPBE": 0.439, "r²SCAN+rVV10": 0.409}, {"member": "Cu", "RPBE": 0.261, "r²SCAN+rVV10": 0.239}, {"member": "Zn", "RPBE": 0.204, "r²SCAN+rVV10": 0.155}, {"member": "Zr", "RPBE": 0.171, "r²SCAN+rVV10": 0.074}, {"member": "Nb", "RPBE": 0.362, "r²SCAN+rVV10": 0.212}, {"member": "Mo", "note": "Its own record lists a doubt.", "RPBE": 0.522, "r²SCAN+rVV10": 0.342}, {"member": "Ru", "RPBE": 0.347, "r²SCAN+rVV10": 0.168}, {"member": "Pd", "RPBE": 0.364, "r²SCAN+rVV10": 0.403}, {"member": "Ag", "RPBE": 0.133, "r²SCAN+rVV10": 0.153}, {"member": "In", "RPBE": 0.119, "r²SCAN+rVV10": 0.08}, {"member": "Sn", "RPBE": 0.222, "r²SCAN+rVV10": 0.199}, {"member": "Sb", "note": "Its own record lists a doubt.", "RPBE": 0.338, "r²SCAN+rVV10": 0.338}, {"member": "Hf", "RPBE": 0.217, "r²SCAN+rVV10": 0.107}, {"member": "Ta", "RPBE": 0.425, "r²SCAN+rVV10": 0.267}, {"member": "Ir", "RPBE": 0.564, "r²SCAN+rVV10": 0.406}, {"member": "Pt", "note": "Its own record lists a doubt.", "RPBE": 0.525, "r²SCAN+rVV10": 0.548}, {"member": "Au", "RPBE": 0.233, "r²SCAN+rVV10": 0.287}, {"member": "Bi", "note": "Its own record lists a doubt.", "RPBE": 0.257, "r²SCAN+rVV10": 0.269}], "agreement": {"margin": 0.02, "r²SCAN+rVV10 against RPBE": {"on_each_member's_sign": {"agree": 24, "disagree": 0}, "on_each_pair's_order": {"agree": 201, "disagree": 29, "too_close_to_tell": 46}, "mean_difference": -0.0703, "mean_absolute_difference_as_percent_of_the_mean_size": 27.2, "mean_absolute_difference_in_changes_between_members_as_percent_of_their_mean_size": 59.8}}}, {"quantity": "Ehrlich–Schwoebel barrier, by a hop, in eV", "methods_and_checks": ["Plane-wave PAW in the DFT code. Sites and paths were searched on a learned potential that was corrected to each member's first method, and were converged in every semilocal one, while any hybrid's values are single points. The steps lie only four to six rows apart, and wider terraces weren't tried. That, the slab's thinness and its k-mesh can each move a small value by a large part of itself. An Ehrlich–Schwoebel barrier is the descent's saddle less that of the terrace's hop. Against 5 measured barriers along steps, r²SCAN+rVV10's median error is 35% (0.27 eV), and against 10 measured Ehrlich–Schwoebel barriers it is 0.15 eV (120% of their mean size), with 0.68 eV the worst. PBEsol's are 39% and 136%, and RPBE's 30% and 98%. Always guessing the median measured value would err by 18% and 0.05 eV (44%), so both miss our marks. It was noticed afterwards that one measured descent probably counts from a trap at the step's brink. Counted so, r²SCAN+rVV10's median error falls to 0.10 eV (85%), which still misses. Real steps have kinks, at which descent can be easier."], "members": [{"member": "Mg", "note": "Its own record lists a doubt.", "RPBE": 0.483}, {"member": "Al", "RPBE": 0.497, "r²SCAN+rVV10": 0.601}, {"member": "Ti", "r²SCAN+rVV10": 1.117}, {"member": "Cr", "note": "Its own record lists a doubt.", "RPBE": 0.416, "r²SCAN+rVV10": 0.531}, {"member": "Fe", "RPBE": 0.741, "r²SCAN+rVV10": 1.063}, {"member": "Co", "RPBE": 0.665, "r²SCAN+rVV10": 0.927}, {"member": "Ni", "RPBE": 0.448, "r²SCAN+rVV10": 0.705}, {"member": "Cu", "RPBE": 0.374, "r²SCAN+rVV10": 0.605}, {"member": "Zn", "RPBE": 0.207, "r²SCAN+rVV10": 0.42}, {"member": "Zr", "RPBE": 0.934, "r²SCAN+rVV10": 1.237}, {"member": "Nb", "RPBE": 0.956, "r²SCAN+rVV10": 1.174}, {"member": "Mo", "note": "Its own record lists a doubt.", "RPBE": 0.68, "r²SCAN+rVV10": 0.632}, {"member": "Ru", "RPBE": 0.795, "r²SCAN+rVV10": 1.173}, {"member": "Pd", "RPBE": 0.37, "r²SCAN+rVV10": 0.525}, {"member": "Ag", "RPBE": 0.313, "r²SCAN+rVV10": 0.534}, {"member": "In", "RPBE": 0.295, "r²SCAN+rVV10": 0.381}, {"member": "Sn", "RPBE": 0.452, "r²SCAN+rVV10": 0.558}, {"member": "Sb", "note": "Its own record lists a doubt.", "RPBE": 0.485, "r²SCAN+rVV10": 0.65}, {"member": "Hf", "RPBE": 0.999, "r²SCAN+rVV10": 1.333}, {"member": "Ta", "RPBE": 1.131, "r²SCAN+rVV10": 1.4}, {"member": "Ir", "RPBE": 0.798, "r²SCAN+rVV10": 1.22}, {"member": "Pt", "note": "Its own record lists a doubt.", "RPBE": 0.327, "r²SCAN+rVV10": 0.604}, {"member": "Au", "RPBE": 0.105, "r²SCAN+rVV10": 0.319}, {"member": "Bi", "note": "Its own record lists a doubt.", "RPBE": 0.46}], "agreement": {"margin": 0.02, "r²SCAN+rVV10 against RPBE": {"on_each_member's_sign": {"agree": 21, "disagree": 0}, "on_each_pair's_order": {"agree": 183, "disagree": 11, "too_close_to_tell": 16}, "mean_difference": 0.219, "mean_absolute_difference_as_percent_of_the_mean_size": 39.2, "mean_absolute_difference_in_changes_between_members_as_percent_of_their_mean_size": 37.7}}}, {"quantity": "Ehrlich–Schwoebel barrier, by exchange, in eV", "methods_and_checks": ["Plane-wave PAW in the DFT code. Sites and paths were searched on a learned potential that was corrected to each member's first method, and were converged in every semilocal one, while any hybrid's values are single points. The steps lie only four to six rows apart, and wider terraces weren't tried. That, the slab's thinness and its k-mesh can each move a small value by a large part of itself. An Ehrlich–Schwoebel barrier is the descent's saddle less that of the terrace's hop. Against 5 measured barriers along steps, r²SCAN+rVV10's median error is 35% (0.27 eV), and against 10 measured Ehrlich–Schwoebel barriers it is 0.15 eV (120% of their mean size), with 0.68 eV the worst. PBEsol's are 39% and 136%, and RPBE's 30% and 98%. Always guessing the median measured value would err by 18% and 0.05 eV (44%), so both miss our marks. It was noticed afterwards that one measured descent probably counts from a trap at the step's brink. Counted so, r²SCAN+rVV10's median error falls to 0.10 eV (85%), which still misses. Real steps have kinks, at which descent can be easier."], "members": [{"member": "Mg", "note": "Its own record lists a doubt.", "RPBE": 0.802}, {"member": "Al", "RPBE": 0.401, "r²SCAN+rVV10": 0.3}, {"member": "Ti", "RPBE": 0.503, "r²SCAN+rVV10": 0.678}, {"member": "Cr", "note": "Its own record lists a doubt.", "RPBE": 0.451, "r²SCAN+rVV10": 0.417}, {"member": "Fe", "RPBE": 0.455, "r²SCAN+rVV10": 0.432}, {"member": "Co", "RPBE": 0.359, "r²SCAN+rVV10": 0.423}, {"member": "Ni", "RPBE": 0.265, "r²SCAN+rVV10": 0.172}, {"member": "Cu", "RPBE": 0.524, "r²SCAN+rVV10": 0.323}, {"member": "Zn", "RPBE": 0.634, "r²SCAN+rVV10": 0.441}, {"member": "Zr", "RPBE": 0.558, "r²SCAN+rVV10": 0.697}, {"member": "Nb", "RPBE": 0.279, "r²SCAN+rVV10": 0.464}, {"member": "Mo", "note": "Its own record lists a doubt.", "RPBE": 0.072, "r²SCAN+rVV10": 0.196}, {"member": "Ru", "RPBE": 0.204, "r²SCAN+rVV10": 0.261}, {"member": "Pd", "RPBE": 0.233, "r²SCAN+rVV10": -0.022}, {"member": "Ag", "RPBE": 0.676, "r²SCAN+rVV10": 0.486}, {"member": "In", "RPBE": 0.711, "r²SCAN+rVV10": 0.491}, {"member": "Sn", "RPBE": 0.517, "r²SCAN+rVV10": 0.333}, {"member": "Sb", "note": "Its own record lists a doubt.", "RPBE": 0.316, "r²SCAN+rVV10": 0.142}, {"member": "Hf", "RPBE": 0.497, "r²SCAN+rVV10": 0.587}, {"member": "Ta", "RPBE": 0.228, "r²SCAN+rVV10": 0.361}, {"member": "Ir", "RPBE": -0.038, "r²SCAN+rVV10": -0.052}, {"member": "Pt", "note": "Its own record lists a doubt.", "RPBE": -0.049, "r²SCAN+rVV10": -0.213}, {"member": "Au", "RPBE": 0.391, "r²SCAN+rVV10": 0.11}, {"member": "Bi", "note": "Its own record lists a doubt.", "RPBE": 0.43}], "agreement": {"margin": 0.02, "r²SCAN+rVV10 against RPBE": {"on_each_member's_sign": {"agree": 21, "disagree": 1}, "on_each_pair's_order": {"agree": 171, "disagree": 45, "too_close_to_tell": 15}, "mean_difference": -0.0527, "mean_absolute_difference_as_percent_of_the_mean_size": 37.0, "mean_absolute_difference_in_changes_between_members_as_percent_of_their_mean_size": 73.5}}}, {"quantity": "energy at the step's foot, from the terrace, in eV", "methods_and_checks": ["Plane-wave PAW in the DFT code. Sites and paths were searched on a learned potential that was corrected to each member's first method, and were converged in every semilocal one, while any hybrid's values are single points. The steps lie only four to six rows apart, and wider terraces weren't tried. That, the slab's thinness and its k-mesh can each move a small value by a large part of itself. It is negative where the step's foot binds the adatom more strongly than the terrace does. It wasn't checked against measurements."], "members": [{"member": "Mg", "note": "Its own record lists a doubt.", "RPBE": -0.428}, {"member": "Al", "RPBE": -0.74, "r²SCAN+rVV10": -0.73}, {"member": "Ti", "RPBE": -0.562, "r²SCAN+rVV10": -0.472}, {"member": "Cr", "note": "Its own record lists a doubt.", "RPBE": -0.692, "r²SCAN+rVV10": -0.619}, {"member": "Fe", "RPBE": -0.567, "r²SCAN+rVV10": -0.512}, {"member": "Co", "RPBE": -0.675, "r²SCAN+rVV10": -0.585}, {"member": "Ni", "RPBE": -0.742, "r²SCAN+rVV10": -0.77}, {"member": "Cu", "RPBE": -0.511, "r²SCAN+rVV10": -0.56}, {"member": "Zn", "RPBE": -0.393, "r²SCAN+rVV10": -0.416}, {"member": "Zr", "RPBE": -0.628, "r²SCAN+rVV10": -0.576}, {"member": "Nb", "RPBE": -0.73, "r²SCAN+rVV10": -0.644}, {"member": "Mo", "note": "Its own record lists a doubt.", "RPBE": -0.849, "r²SCAN+rVV10": -0.813}, {"member": "Ru", "RPBE": -0.823, "r²SCAN+rVV10": -0.717}, {"member": "Pd", "RPBE": -0.754, "r²SCAN+rVV10": -0.846}, {"member": "Ag", "RPBE": -0.327, "r²SCAN+rVV10": -0.408}, {"member": "In", "RPBE": -0.408, "r²SCAN+rVV10": -0.498}, {"member": "Sn", "RPBE": -0.606, "r²SCAN+rVV10": -0.673}, {"member": "Sb", "note": "Its own record lists a doubt.", "RPBE": -0.675, "r²SCAN+rVV10": -0.746}, {"member": "Hf", "RPBE": -0.696, "r²SCAN+rVV10": -0.676}, {"member": "Ta", "RPBE": -0.833, "r²SCAN+rVV10": -0.771}, {"member": "Ir", "RPBE": -0.995, "r²SCAN+rVV10": -0.944}, {"member": "Pt", "note": "Its own record lists a doubt.", "RPBE": -0.905, "r²SCAN+rVV10": -1.011}, {"member": "Au", "RPBE": -0.443, "r²SCAN+rVV10": -0.574}, {"member": "Bi", "note": "Its own record lists a doubt.", "RPBE": -0.584}], "agreement": {"margin": 0.02, "r²SCAN+rVV10 against RPBE": {"on_each_member's_sign": {"agree": 22, "disagree": 0}, "on_each_pair's_order": {"agree": 189, "disagree": 18, "too_close_to_tell": 24}, "mean_difference": -0.000318, "mean_absolute_difference_as_percent_of_the_mean_size": 10.1, "mean_absolute_difference_in_changes_between_members_as_percent_of_their_mean_size": 43.7}}}, {"quantity": "adsorption energy at the step's foot, in eV", "methods_and_checks": ["Plane-wave PAW in the DFT code. Sites and paths were searched on a learned potential that was corrected to each member's first method, and were converged in every semilocal one, while any hybrid's values are single points. The steps lie only four to six rows apart, and wider terraces weren't tried. That, the slab's thinness and its k-mesh can each move a small value by a large part of itself. An adsorption energy is from the clean slab and the free atom, and is negative where the atom binds. Against 26 measured adsorption energies of metal atoms, nearly all on metals, r²SCAN+rVV10's median error is 26% (0.53 eV; always guessing the measured median gives 15%), and it binds too strongly in 21. That misses our mark of 10%."], "members": [{"member": "Mg", "note": "Its own record lists a doubt.", "RPBE": -2.023, "r²SCAN+rVV10": -2.642}, {"member": "Al", "RPBE": -3.949, "r²SCAN+rVV10": -4.57}, {"member": "Ti", "RPBE": -5.365, "r²SCAN+rVV10": -5.41}, {"member": "Cr", "note": "Its own record lists a doubt.", "RPBE": -3.062, "r²SCAN+rVV10": -3.337}, {"member": "Fe", "RPBE": -4.043, "r²SCAN+rVV10": -4.647}, {"member": "Co", "RPBE": -4.066, "r²SCAN+rVV10": -4.56}, {"member": "Ni", "RPBE": -4.038, "r²SCAN+rVV10": -4.583}, {"member": "Cu", "RPBE": -3.033, "r²SCAN+rVV10": -3.926}, {"member": "Zn", "RPBE": -1.34, "r²SCAN+rVV10": -2.149}, {"member": "Zr", "RPBE": -6.321, "r²SCAN+rVV10": -6.601}, {"member": "Nb", "RPBE": -5.967, "r²SCAN+rVV10": -6.082}, {"member": "Mo", "note": "Its own record lists a doubt.", "RPBE": -4.232, "r²SCAN+rVV10": -4.136}, {"member": "Ru", "RPBE": -5.031, "r²SCAN+rVV10": -5.724}, {"member": "Pd", "RPBE": -3.598, "r²SCAN+rVV10": -4.794}, {"member": "Ag", "RPBE": -2.276, "r²SCAN+rVV10": -3.226}, {"member": "In", "RPBE": -2.842, "r²SCAN+rVV10": -3.638}, {"member": "Sn", "RPBE": -4.039, "r²SCAN+rVV10": -4.802}, {"member": "Sb", "note": "Its own record lists a doubt.", "RPBE": -3.969, "r²SCAN+rVV10": -4.67}, {"member": "Hf", "RPBE": -6.33, "r²SCAN+rVV10": -7.002}, {"member": "Ta", "RPBE": -6.847, "r²SCAN+rVV10": -7.3}, {"member": "Ir", "RPBE": -6.011, "r²SCAN+rVV10": -6.887}, {"member": "Pt", "note": "Its own record lists a doubt.", "RPBE": -5.336, "r²SCAN+rVV10": -6.477}, {"member": "Au", "RPBE": -3.046, "r²SCAN+rVV10": -4.205}, {"member": "Bi", "note": "Its own record lists a doubt.", "RPBE": -3.585, "r²SCAN+rVV10": -4.198}], "agreement": {"margin": 0.02, "r²SCAN+rVV10 against RPBE": {"on_each_member's_sign": {"agree": 24, "disagree": 0}, "on_each_pair's_order": {"agree": 238, "disagree": 26, "too_close_to_tell": 12}, "mean_difference": -0.634, "mean_absolute_difference_as_percent_of_the_mean_size": 15.4, "mean_absolute_difference_in_changes_between_members_as_percent_of_their_mean_size": 22.9}}}]}